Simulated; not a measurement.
{"formula": "ZrPd5Ge", "space_group": "P4/mmm", "property": "orbital make-up of the electronic states", "method": {"name": "r²SCAN, with Löwdin's projections of the states", "program": "our DFT code", "known_error": "In our tests on 61 crystals, our DFT code and VASP agreed within 0.05 eV on a centre and 1 point on a share nine times in ten, but another choice of orbitals often changes a share by 10 to 60% of itself, and typically moves a centre by 0.1 eV, or by 0.3 for an early metal's d and 0.7 for a metal's p."}, "notes": ["Our DFT code projects the states on free atoms' orbitals, made orthogonal by Löwdin's method, and our own script averages over energy, so counts and shares are approximate.", "A shell's centre is the mean energy of the middle 80% of its filled states, over all its element's atoms, and its marks are the means around their 10% and 90% points. Its count includes its share of the bonds, so a formally empty shell has one too.", "Energies are from the Fermi level, and states are counted down to −12 eV, or −17 for Zr 4d, Ge 4s and Ge 4p. A shell may have gaps between its marks, so its centre is a mean and needn't be a level. Weight in a distant band can pull a mark far out, and the centre too.", "Densities of states are of both spins, and are converged to about 5%, except beside narrow peaks and in dips. Those at the Fermi level are averaged over about 0.1 eV, so beside a steep edge they take in its tail.", "The rest of the states lies in shells that aren't named, such as most elements' outer s, or in no orbital, as between the atoms. Most metals' empty p shells aren't projected on, so their neighbours' counts and shares take in part of that weight."], "values": {"filled_shells": {"Zr 4d": {"electrons_per_atom": 2.7, "centre_eV": -3.73, "lower_mark_eV": -5.7, "upper_mark_eV": -1.4}, "Pd 4d": {"electrons_per_atom": 9.3, "centre_eV": -3.86, "lower_mark_eV": -5.6, "upper_mark_eV": -2.2}, "Ge 4s": {"electrons_per_atom": 1.4, "centre_eV": -9.95, "lower_mark_eV": -11.0, "upper_mark_eV": -3.3}, "Ge 4p": {"electrons_per_atom": 2.9, "centre_eV": -4.41, "lower_mark_eV": -6.4, "upper_mark_eV": -1.3}}, "states_at_the_fermi_level_per_eV_per_atom": 0.25, "mean_states_per_eV_per_atom_in_ranges_from_the_fermi_level": {"−1.5 to 0 eV": 0.19, "−0.3 to 0 eV": 0.14, "0 to 0.3 eV": 0.41, "0 to 1.5 eV": 0.69}, "shares_at_the_fermi_level_percent": {"Pd 4d": 38, "Ge 4p": 22, "Zr 4d": 15, "Ge 4s": 6, "the rest": 19}, "states_at_the_fermi_level_per_eV_per_atom_of_its_element": {"Zr 4d": 0.27, "Pd 4d": 0.13, "Ge 4s": 0.11, "Ge 4p": 0.38}}, "structure": {"cell": {"a": 4.023, "c": 6.977}, "sites": [["Zr", "1a", 0, 0, 0], ["Pd", "1c", 0.5, 0.5, 0], ["Pd", "4i", 0, 0.5, 0.2834], ["Ge", "1d", 0.5, 0.5, 0.5]], "relaxed_in": "r²SCAN", "starting_structure": "a calculated one from the Alexandria database"}, "ground_state": {"method": "r²SCAN", "program": "our DFT code", "energy_above_hull_meV_per_atom": 0, "magnetic_order": "none"}, "notes_on_the_results": {"notes": ["Within 1.5 eV of the Fermi level the density of states, per eV and atom and averaged over about 0.1 eV, is highest (1.36) at +1.05 eV. It stays above half of that from +0.58 to +1.28 eV. Within 1.5 eV of the Fermi level it is lowest (0.11) at −0.30 eV."]}, "run_times": {"this_property": ["Our DFT code, r²SCAN single point with density of states (7 atoms, 405 k-points, 2,560-point k-mesh for the density of states): 41 s on 4 vCPUs (AMD EPYC)."]}}